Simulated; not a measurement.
{"formula": "Na2ZrBr6", "space_group": "P-31m", "property": "electric field gradients and quadrupole couplings", "method": {"name": "r²SCAN+rVV10", "program": "dft", "known_error": "In our tests on 74 crystals, 83 quadrupole couplings of various elements lay typically 10% from the measured ones, and within 25% four times in five, though small ones can be far off."}, "notes": ["The gradients are for atoms at rest. Vzz is the tensor's principal value of largest size. A coupling is the size of eQVzz/h, for the isotope's tabulated quadrupole moment Q (Stone, IAEA, INDC(NDS)-0833, 2021).", "The remaining notes are on the crystal's structure and ground state.", "The gap of a halide in r²SCAN+rVV10 is typically 25 to 35% too narrow, by our tests."], "values": {"sites": {"Na": {"Vzz_1e21_V_per_m2": 0.13, "asymmetry": 0.0, "isotope": "23Na", "quadrupole_coupling_size_MHz": 0.327, "highest_NQR_line_MHz": 0.163}, "Zr": {"Vzz_1e21_V_per_m2": -0.24, "asymmetry": 0.0, "isotope": "91Zr", "quadrupole_coupling_size_MHz": 1.04, "highest_NQR_line_MHz": 0.311}, "Br": {"Vzz_1e21_V_per_m2": 12.5, "asymmetry": 0.06, "Vzz_axis": "towards a neighbouring Zr", "isotope": "79Br", "quadrupole_coupling_size_MHz": 93.2, "highest_NQR_line_MHz": 46.6}}}, "structure": {"cell": {"a": 7.079, "c": 6.291}, "sites": [["Na", "2c", "1/3", "2/3", 0], ["Zr", "1a", 0, 0, 0], ["Br", "6k", 0.3031, 0, 0.2453]], "relaxed_in": "r²SCAN+rVV10", "starting_structure": "a guess, made by putting other elements into another crystal's structure, and relaxing or resizing it with learned potentials"}, "ground_state": {"method": "r²SCAN+rVV10", "program": "dft", "energy_above_hull_meV_per_atom": 0, "magnetic_order": "none"}, "notes_on_the_results": {"notes": ["Among the atoms of Br, Vzz lies along 3 different directions.", "By Löwdin's projections, Br's p orbital along the axis of Vzz holds 1.73 electrons, and the two across it 1.87 each on average. These counts move charge from anions to cations, so they compare only between sites with like neighbours, and to about 0.03 electron. In our tests an imbalance of under 0.2 electron followed the gradient poorly."]}, "run_times": {"this_property": ["r²SCAN+rVV10 single point with electric field gradients (9 atoms, 150 k-points): 7 s on 4 vCPUs (AMD EPYC).", "r²SCAN+rVV10 single point (9 atoms, 150 k-points): 13 s on 4 vCPUs (Intel Xeon).", "Together these used 80 vCPU-seconds."]}}